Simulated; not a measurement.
{"formula": "LiAgCl4", "space_group": "C2/c", "property": "orbital make-up of the electronic states", "method": {"name": "r²SCAN+rVV10, with Löwdin's projections of the states", "program": "our DFT code", "known_error": "In our tests on 61 crystals, our DFT code and VASP agreed within 0.05 eV on a centre and 1 point on a share nine times in ten, but another choice of orbitals often changes a share by 10 to 60% of itself, and typically moves a centre by 0.1 eV, or by 0.3 for an early metal's d and 0.7 for a metal's p."}, "notes": ["Our DFT code projects the states on free atoms' orbitals, made orthogonal by Löwdin's method, and our own script averages over energy, so counts and shares are approximate.", "A shell's centre is the mean energy of the middle 80% of its filled states, over all its element's atoms, and its marks are the means around their 10% and 90% points. Its count includes its share of the bonds, so a formally empty shell has one too.", "Energies are from the valence-band top, and states are counted down to −12 eV, or −17 for Cl 3p. A shell may have gaps between its marks, so its centre is a mean and needn't be a level. Weight in a distant band can pull a mark far out, and the centre too.", "The shares of the highest filled and the lowest empty state are means over any states that are degenerate with them. Those within 0.3 eV can differ, since a flatter band nearby can outweigh that state.", "The rest of the states lies in shells that aren't named, such as most elements' outer s, or in no orbital, as between the atoms. Most metals' empty p shells aren't projected on, so their neighbours' counts and shares take in part of that weight."], "caution": "The crystal's structure or ground state is in some doubt; see the notes after the results.", "values": {"filled_shells": {"Ag 4d": {"electrons_per_atom": 9.3, "centre_eV": -3.93, "lower_mark_eV": -5.1, "upper_mark_eV": -1.5}, "Cl 3p": {"electrons_per_atom": 5.4, "centre_eV": -1.6, "lower_mark_eV": -4.0, "upper_mark_eV": -0.4}}, "shares_within_0.3_eV_of_the_valence_band_top_percent": {"Cl 3p": 90, "Ag 4d": 10, "the rest": 1}, "shares_within_0.3_eV_of_the_conduction_band_bottom_percent": {"Cl 3p": 71, "Ag 4d": 26, "the rest": 2}, "shares_of_the_highest_filled_state_percent": {"Cl 3p": 87, "Ag 4d": 12, "the rest": 1}, "shares_of_the_lowest_empty_state_percent": {"Cl 3p": 70, "Ag 4d": 27, "the rest": 3}}, "structure": {"cell": {"a": 12.552, "b": 3.787, "c": 12.467, "beta": 117}, "sites": [["Li", "4e", 0, 0.4486, 0.25], ["Ag", "4a", 0, 0, 0], ["Cl", "8f", 0.1148, 0.0371, 0.8975], ["Cl", "8f", 0.1348, 0.3645, 0.1519]], "relaxed_in": "r²SCAN+rVV10", "starting_structure": "a calculated one, made by putting other elements into a structure from the Materials Project or the Crystallography Open Database and relaxing it with the learned potential PET-OMat"}, "ground_state": {"method": "r²SCAN+rVV10", "program": "our DFT code", "energy_above_hull_meV_per_atom": 17, "magnetic_order": "none"}, "notes_on_the_results": {"notes": ["The remaining notes are on the crystal's structure and ground state.", "At its size, the gap in r²SCAN+rVV10 is typically 20 to 40% too narrow, by our tests, and can be under half the real one."]}, "run_times": {"this_property": ["Our DFT code, r²SCAN+rVV10 single point with density of states (12 atoms, 8×8×8 k-mesh, 16×16×16 k-mesh for the density of states): 1.8 min on 16 vCPUs (Intel Xeon)."]}}